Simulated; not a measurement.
{"formula": "La2Mn2O7", "space_group": "Fd-3m", "property": "infrared spectrum", "method": {"name": "r²SCAN+U (U = 1.7 eV on Mn), from the harmonic vibrations at Γ and the Born charges, with those charges from Berry phases, and with the electronic permittivity in HSE06", "program": "dft", "known_error": "In our tests of r²SCAN on 200 measured infrared and Raman lines of 41 crystals, half of the frequencies were within 1.6% and nine in ten within 7%, soft ones worst, but no intensity was compared with a measurement; none of those tests was on a magnet."}, "notes": ["In our tests HSE06's electronic permittivity was 5% below the measured one in MnO, and 7 to 25% below PBEsol+U's in four oxides.", "By symmetry, the optical modes are A1g + Eg + 4T2g, seen in Raman spectra alone; 7T1u, seen in infrared spectra alone; and 3A2u + 3Eu + 2T1g + 4T2u, seen in neither.", "Only a few kinds of bond are examined in naming a mode's motion, so it may also stretch others.", "The lines are at their harmonic, transverse frequencies. Stability away from Γ wasn't calculated. Intensities are areas, averaged over directions and for a mole of the formula as it's written. A relative one has the largest as 100, and is null where symmetry forbids the line. Only the main shares of the kinetic energy are given.", "The remaining notes are on the crystal's structure and ground state.", "In our tests on oxides, the gap in r²SCAN with a U missed measured ones by 0.5 eV on average, and was about as often too wide as too narrow.", "r²SCAN+U can choose the wrong magnetic order, or give one to a crystal that really has none."], "structure": {"origin_choice": 2, "cell": {"a": 10.285}, "sites": [["La", "16c", 0, 0, 0], ["Mn", "16d", 0.5, 0.5, 0.5], ["O", "8a", 0.125, 0.125, 0.125], ["O", "48f", 0.4286, 0.125, 0.125]], "relaxed_in": "r²SCAN+U (U = 1.7 eV on Mn)", "starting_structure": "a guess, made by putting other elements into another crystal's structure, and relaxing or resizing it with learned potentials"}, "values": {"infrared_active_lines": 7, "strongest_line_cm-1": 323, "its_intensity_km_per_mol": 7788, "total_intensity_km_per_mol": 13924, "highest_polar_longitudinal_frequency_cm-1": 620, "lines": [{"frequency_cm-1": 36, "symmetry": "T2u", "relative_intensity": null, "raman_active": false, "kinetic_energy": "La 98%"}, {"frequency_cm-1": 106, "symmetry": "Eu", "relative_intensity": null, "raman_active": false, "kinetic_energy": "La 90%"}, {"frequency_cm-1": 121, "symmetry": "T1u", "relative_intensity": 1, "raman_active": false, "kinetic_energy": "La 44%, Mn 33%, O 23%"}, {"frequency_cm-1": 141, "symmetry": "T1u", "relative_intensity": 4, "raman_active": false, "kinetic_energy": "La 78%"}, {"frequency_cm-1": 208, "symmetry": "T2u", "relative_intensity": null, "raman_active": false, "kinetic_energy": "Mn 89%"}, {"frequency_cm-1": 266, "symmetry": "T1g", "relative_intensity": null, "raman_active": false, "kinetic_energy": "O 100%"}, {"frequency_cm-1": 273, "symmetry": "T1u", "relative_intensity": 11, "raman_active": false, "kinetic_energy": "O 51%, Mn 45%"}, {"frequency_cm-1": 276, "symmetry": "A2u", "relative_intensity": null, "raman_active": false, "kinetic_energy": "Mn 60%, O 29%", "motion": "stretches Mn–O"}, {"frequency_cm-1": 278, "symmetry": "Eu", "relative_intensity": null, "raman_active": false, "kinetic_energy": "O 50%, Mn 41%"}, {"frequency_cm-1": 299, "symmetry": "T2u", "relative_intensity": null, "raman_active": false, "kinetic_energy": "O 88%"}, {"frequency_cm-1": 321, "symmetry": "T2g", "relative_intensity": null, "raman_active": true, "kinetic_energy": "O 100%"}, {"frequency_cm-1": 323, "symmetry": "T1u", "relative_intensity": 100, "raman_active": false, "kinetic_energy": "O 60%, Mn 40%", "motion": "stretches Mn–O"}, {"frequency_cm-1": 325, "symmetry": "A2u", "relative_intensity": null, "raman_active": false, "kinetic_energy": "La 89%"}, {"frequency_cm-1": 353, "symmetry": "Eg", "relative_intensity": null, "raman_active": true, "kinetic_energy": "O 100%"}, {"frequency_cm-1": 401, "symmetry": "T1u", "relative_intensity": 43, "raman_active": false, "kinetic_energy": "O 80%, Mn 19%"}, {"frequency_cm-1": 431, "symmetry": "T2g", "relative_intensity": null, "raman_active": true, "kinetic_energy": "O 100%"}, {"frequency_cm-1": 434, "symmetry": "T1u", "relative_intensity": 17, "raman_active": false, "kinetic_energy": "O 81%, La 17%"}, {"frequency_cm-1": 456, "symmetry": "Eu", "relative_intensity": null, "raman_active": false, "kinetic_energy": "Mn 52%, O 47%", "motion": "stretches Mn–O"}, {"frequency_cm-1": 468, "symmetry": "T1u", "relative_intensity": 2, "raman_active": false, "kinetic_energy": "O 73%, Mn 26%", "motion": "stretches Mn–O"}, {"frequency_cm-1": 471, "symmetry": "T1g", "relative_intensity": null, "raman_active": false, "kinetic_energy": "O 100%", "motion": "stretches Mn–O"}, {"frequency_cm-1": 479, "symmetry": "T2u", "relative_intensity": null, "raman_active": false, "kinetic_energy": "O 100%", "motion": "stretches Mn–O"}, {"frequency_cm-1": 498, "symmetry": "A2u", "relative_intensity": null, "raman_active": false, "kinetic_energy": "O 69%, Mn 31%"}, {"frequency_cm-1": 500, "symmetry": "A1g", "relative_intensity": null, "raman_active": true, "kinetic_energy": "O 100%"}, {"frequency_cm-1": 576, "symmetry": "T2g", "relative_intensity": null, "raman_active": true, "kinetic_energy": "O 100%"}, {"frequency_cm-1": 595, "symmetry": "T2g", "relative_intensity": null, "raman_active": true, "kinetic_energy": "O 100%", "motion": "stretches Mn–O"}]}, "ground_state": {"method": "r²SCAN+U", "program": "dft", "energy_above_hull_meV_per_atom": 80, "magnetic_order": "ferromagnetic"}, "notes_on_the_results": {"notes": ["The Born charges, as means over directions and each element's atoms, are 4.12 for La, 4.99 for Mn and −2.60 for O. A line's dipole needn't follow from the mean Born charges, since their principal values run from −4.40 to −1.56 for O. A flat surface's strongest phonon polariton, at which the permittivity is −1, lies at 594 cm⁻¹, and most of its motion is that of lines of higher frequency than the one at 323 cm⁻¹.", "The remaining notes are on the crystal's structure and ground state.", "Another structure of this formula, one from our own calculations in space group Cmc2_1, lies 63 meV per atom below the crystal.", "The gap depends on the magnetic order: on the k-points of the final runs in r²SCAN+U, an order with opposed spins at +7.8 meV per Mn has a gap about 0.3 eV wider than the given order's."]}, "run_times": {"this_property": ["r²SCAN+U finite-difference Γ-point phonons with their ground state (22 atoms, 5×5×5 k-mesh, spin-polarised): 4.9 min on 16 vCPUs (Intel Xeon).", "r²SCAN+U single point with Berry-phase polarisation (22 atoms, 5×5×5 k-mesh, spin-polarised): 27 s on 4 vCPUs (Intel Xeon).", "r²SCAN+U single point with Berry-phase polarisation, 6 runs (22 atoms, 5×5×5 k-mesh, spin-polarised): 25 to 57 s each on 16 vCPUs (Intel Xeon), summing to 4.4 min.", "HSE06 single point (22 atoms, 3×3×3 k-mesh, spin-polarised): 41 s on 16 vCPUs (Intel Xeon).", "HSE06 DFPT permittivity and Born charges with their ground state (22 atoms, 3×3×3 k-mesh, further k-points of its own for the field's response, spin-polarised): 3.5 min on 32 vCPUs (Intel Xeon).", "Together these used 4.6 vCPU-hours."]}}